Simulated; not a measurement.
{"what": "Modifying a surface, as before an etch: added HF, on bare hexagonal La₂O₃(0001)", "coverage": "9 HF molecules in the cell, which is 7.5 per nm², or 1 for each (1×1) cell of the unreconstructed face", "series": "The coverage changes, through 1, 2, 4, 7, 9 and 14 in the cell.", "method": "Plane-wave PAW DFT in our DFT code, with a smooth cutoff centred on 570 eV, a Γ-centred 2×2 mesh, a dipole correction, and Gaussian smearing of 0.02 eV, extrapolated to zero. Slabs and gases were relaxed in r²SCAN+rVV10. RPBE, rev-vdW-DF2 and HSE06 are single points on the r²SCAN+rVV10 structures and lattice, and of those only rev-vdW-DF2 has dispersion. The cell keeps the untreated lattice, so a modified layer can be strained. Energies have no zero-point, thermal or spin–orbit terms, and none is a barrier. Each slab's energy had a search for lower electronic states, spin-polarised ones included (a lighter one in HSE06). Each gas is the lowest of a few shapes, in each functional's own lowest spin, which needn't be the measured ground state.", "starting_surface": "La₃₆O₅₄, over 120.3 Å². The slab was cut from the bulk crystal, with 2 layers of five planes, of which the lowest is held. Its back is bare and relaxed.", "search": "Basin hopping with short anneals, on the learned potentials PET-MAD-XS and PET-MAD-S (1.6), which have no spin, tried 28,572 structures, with the added atoms on the surface, in its bonds and beneath it. From the lowest, 200 more were tried on another learned potential. The lowest structures at a neighbouring coverage (after a further search) and with other added elements were also tried here, first on a learned potential. The surface's own atoms could move, but none was added or lost. A structure didn't count if a molecule had come off (but for a hydride that hydrogen bonds hold), if two like added atoms had bonded, if one lay among the held atoms, or if it stood over 6 Å above the starting top. DFT calculated 20 of them and relaxed 1, with PET-MAD-S choosing the optimiser's steps. The lowest in this cell needn't be the real surface's form, nor one that it can reach.", "known_errors": "This surface's values haven't been checked against measurements. On elemental metals, r²SCAN+rVV10 overbound 14 measured adatoms by a mean 12% of their bonds (0.41 eV), and RPBE erred by 5%. Against nine measured enthalpies of reactions among main-group gases, the bare electronic energies were off by a mean 2% (0.16 eV) in r²SCAN+rVV10, 8% in RPBE, 5% in rev-vdW-DF2 and 2% in HSE06. Against four of tungsten's fluorides, which also lack spin–orbit coupling, r²SCAN+rVV10 overbound by a mean 7% (0.9 eV). Removal energies haven't been checked against measurements, and aren't etch rates. They can jump by several eV between coverages, with how well the hole heals. Of about 1,600 whose remaining atoms another calculation also reached, a fifth were over 10% lower with the rest in its lowest known form. RPBE's removal energies can be far below the others'. In one test each on Si, TiN and HfO₂, relaxing the slabs in RPBE at its own volume raised them by 1, 5 and 19% (up to 0.65 eV), which closed under a fifth of that difference. A second search, twice as hard and from another seed, ended over 0.05 eV a cell above or below the first in 3 of 78 plain overlayers, and in 33 of 76 rebuilt layers. Those 33 differed by a median 3% of the mean reaction energy (0.04 eV), and four by over 10%. On the same structures and one k-point, VASP differed from our DFT code by a mean 0.7% in both 173 reaction energies (0.01 eV) and 100 removal energies (0.03 eV). Lower structures can still have been missed. A rebuilt layer's shift of levels depends on the structure that its search ended in, which all the methods share. In 76 such layers a second search moved it by a mean 22% (0.24 eV) in r²SCAN+rVV10, and by up to 2 eV, with a change of sign. It moved 78 plain overlayers' shifts by a mean 4%, and seven of those by 0.05 to 0.5 eV.", "lowest_structure_in_r²SCAN+rVV10": "Back bonds broken in the cell: 42. Added atoms that lie beneath a neighbour, other than H on N, O or a halogen: 9. Atoms other than H, N, O, S and halogens that lie over 1.2 Å from the starting places that they best match: 9 La (up to 2.3 Å). With so many moved, another matching of the atoms could give far fewer broken and new bonds. Still whole: 0 of the 9 HF. New bonds among the surface's own atoms: 24 La–O.", "reaction_energies_eV (negative is downhill)": [{"reaction": "HF(g) → HF(surface, split or whole)", "mean_from_the_starting_surface": {"r²SCAN+rVV10": -2.65, "RPBE": -2.03, "rev-vdW-DF2": -2.39, "HSE06": -2.49}, "methods_on_its_sign": "they agree", "mean_from_7_to_9_in_the_cell": {"r²SCAN+rVV10": -2.93, "RPBE": -2.06, "rev-vdW-DF2": -2.61, "HSE06": -2.59}}], "taking_off_an_atom": {"about": "The energy to take one atom of the surface into the gas, alone or with ligands from within 5 Å. PET-MAD-S ranked up to 12 unlike atoms that have enough within that reach, mostly with only their own and the nearest others, and DFT relaxed what the easiest of those left behind. That had no further search, so each value is an upper bound on its reaction's energy in this cell. A lone atom was taken from a modified site. Bonds and moves are net changes, since a like atom can drop into the hole. Only these products were tried.", "from_this_surface": [{"leaves_as": "LaF₃(g)", "its_unpaired_electrons_in_r²SCAN+rVV10": 0, "energy_eV": {"r²SCAN+rVV10": 8.53, "RPBE": 5.25, "rev-vdW-DF2": 7.56, "HSE06": 7.09}, "methods_on_the_sign": "they agree", "bonds_cut": {"La–F": 11, "La–O": 6}, "its_ligands": "It had 1 of its 3 ligands, and took 2 from other atoms.", "atoms_tried": 1, "largest_move_of_the_rest_Å": 1.25}, {"leaves_as": "H₂O(g)", "its_unpaired_electrons_in_r²SCAN+rVV10": 0, "energy_eV": {"r²SCAN+rVV10": 2.57, "RPBE": 1.85, "rev-vdW-DF2": 2.35, "HSE06": 2.29}, "methods_on_the_sign": "they agree", "bonds_cut": {"O–H": 1, "La–O": 3}, "its_ligands": "It had 1 of its 2 ligands, and took 1 from other atoms.", "atoms_tried": 2, "largest_move_of_the_rest_Å": 0.38}]}, "the_modified_layer": {"about": "All in r²SCAN+rVV10, as means over each group. For the surface's own atoms, two numbers are the values before and after the modification. Bonds are judged by distance. A back bond joins two of the starting surface's atoms, other than H and terminal groups, and counts as broken once it's 25% longer or another atom has gone into it. ICOHP (more negative for a stronger covalent bond, and not a bond energy) and the bond order ICOBI come from our DFT code's own, still provisional projection, and compare only between bonds of the same elements. Bader's charges are left out where their basins are in doubt. Löwdin's depend on the projection, and show only trends. An H on an anion can lie near enough to La to count as bonded to it, here and in the removals, which is only a contact.", "added_atoms": [{"atoms": "9 F, bonded to 4 La, with at least one of those over 0.6 Å above it", "height_over_those_Å": 0.2, "Bader_charge_e": -0.83, "Löwdin_charge_e": -0.4, "F–La": {"length_Å": 2.487, "range_Å": [2.43, 2.51], "ICOHP_eV": -2.34, "ICOBI": 0.24}}, {"atoms": "9 H, bonded to 1 O", "height_over_those_Å": 0.96, "Bader_charge_e": 0.53, "Löwdin_charge_e": 0.37, "H–O": {"length_Å": 0.961, "ICOHP_eV": -9.38, "ICOBI": 0.85}}], "lowest_and_highest_added_atom_over_the_starting_top_Å": [-2.51, 2.22], "mean_distance_to_the_nearest_like_added_atom_Å": {"H": 3.93, "F": 3.93}, "the_surface's_atoms": [{"atoms": "9 La, bonded to 1 F of the added atoms", "rise_Å": 0.52, "Bader_charge_e": [2.09, 2.18], "change_of_Löwdin_charge_e": 0.04, "back_bonds_an_atom": {"before": 6.0, "kept": 4.3, "broken": 1.7, "new": {"O": 1.7}}, "kept_back_bonds": {"to": "O", "length_Å": [2.519, 2.498], "ICOHP_eV": [-3.35, -3.3], "ICOBI": [0.512, 0.469]}}, {"atoms": "9 La, bonded to 3 F of the added atoms", "rise_Å": 0.01, "Bader_charge_e": [2.08, 2.18], "change_of_Löwdin_charge_e": 0.08, "back_bonds_an_atom": {"before": 7.0, "kept": 4.0, "broken": 3.0, "new": {"O": 1.0}}, "kept_back_bonds": {"to": "O", "length_Å": [2.382, 2.387], "ICOHP_eV": [-3.84, -3.83], "ICOBI": [0.529, 0.528]}}, {"atoms": "9 lifted O, bonded to 1 H of the added atoms", "rise_Å": 3.37, "Bader_charge_e": [-1.43, -1.32], "change_of_Löwdin_charge_e": -0.02, "back_bonds_an_atom": {"before": 6.0, "kept": 2.0, "broken": 4.0, "new": {"La": 1.0}}, "kept_back_bonds": {"to": "La", "length_Å": [2.72, 2.636], "ICOHP_eV": [-1.93, -2.33], "ICOBI": [0.316, 0.317]}}], "broken_back_bonds_in_the_cell": 42}, "levels_eV": {"about": "The edges are the highest filled and lowest empty levels on the mesh, from the vacuum over the top face. The whole slab's are often states of its untreated back, so the upper half's take only levels with a third or more of their weight above about the starting slab's middle, and can jump by 1 eV or more as a level crosses that share. They are a thin slab's, which may be surface states, and aren't the bulk's ionisation energy or electron affinity.", "edges": {"r²SCAN+rVV10": {"before": {"whole_slab": [-5.77, -1.34], "upper_half": [-5.77, -1.35]}, "after": {"whole_slab": [-3.69, -0.67], "upper_half": [-4.22, -0.67]}}, "HSE06": {"before": {"whole_slab": [-6.39, -1.05], "upper_half": [-6.39, -1.05]}, "after": {"whole_slab": [-4.26, -0.72], "upper_half": [-4.3, -0.72]}}}, "rise_of_the_vacuum_level_over_the_held_atoms'_potential": {"r²SCAN+rVV10": -2.14, "RPBE": -1.94, "rev-vdW-DF2": -2.11, "HSE06": -2.2}}, "other_structures": {"others_that_r²SCAN+rVV10_relaxed_to_within_0.01_to_0.2_eV_a_cell": 0}, "structure": {"about": "Relaxed in r²SCAN+rVV10, in Cartesian Å, and without its 45 deepest atoms.", "cell": [[11.786, 0.0, 0.0], [-5.893, 10.207, 0.0], [0.0, 0.0, 30.0]], "added": ["H 3.92 4.53 14.50", "H -0.01 4.54 14.50", "H -1.97 7.94 14.50", "H 1.96 7.94 14.50", "H 5.89 1.13 14.50", "H 5.89 7.93 14.50", "H 7.85 4.53 14.50", "H 9.82 1.13 14.50", "H 1.96 1.13 14.50", "F 5.89 3.40 9.77", "F 1.96 10.20 9.77", "F 5.89 10.20 9.77", "F 1.96 3.40 9.77", "F 0.00 6.80 9.77", "F 3.92 6.80 9.77", "F 9.82 3.40 9.77", "F -1.97 10.20 9.77", "F 7.85 6.80 9.77"], "others": ["O 3.92 4.53 13.54", "O 1.96 7.94 13.54", "O 0.00 4.53 13.54", "O -1.97 7.94 13.54", "O 5.89 1.13 13.54", "O 7.85 4.53 13.54", "O 5.89 7.94 13.54", "O 1.96 1.13 13.53", "O 9.82 1.13 13.53", "La 5.89 3.40 12.19", "La 1.96 3.40 12.19", "La 0.00 6.80 12.19", "La 3.92 6.80 12.19", "La 1.96 10.20 12.19", "La 9.82 3.40 12.19", "La -1.97 10.20 12.19", "La 5.89 10.20 12.19", "La 7.85 6.80 12.19", "O -1.97 5.67 11.47", "O 3.92 2.27 11.47", "O 1.96 5.67 11.47", "O 5.89 5.67 11.47", "O 0.00 2.27 11.47", "O 0.00 9.07 11.47", "O 3.92 9.07 11.47", "O -3.93 9.07 11.47", "O 7.85 2.27 11.47", "La 3.92 9.07 8.70", "La -3.93 9.07 8.70", "La 7.85 2.27 8.70", "La 0.00 9.07 8.70", "La 0.00 2.27 8.70", "La 3.92 2.27 8.70", "La 1.96 5.67 8.70", "La 5.89 5.67 8.70", "La -1.97 5.67 8.70", "O 9.82 1.13 8.03", "O 5.89 7.94 8.03", "O 1.96 1.13 8.03", "O 5.89 1.13 8.03", "O 1.96 7.94 8.03", "O -1.97 7.94 8.03", "O 3.92 4.53 8.03", "O 7.85 4.53 8.03", "O 0.00 4.53 8.03"]}, "run_times": ["r²SCAN+rVV10 relaxation of the starting surface in our DFT code, with other functionals' single points (90 atoms): 2,592 s on 16 vCPUs (Intel Xeon).", "r²SCAN+rVV10 relaxations of a gas in our DFT code, with other functionals' single points, 3 runs (2 to 4 atoms): 230 to 1,851 s each on 8 vCPUs (AMD EPYC, Intel Xeon).", "relaxations with the treatment undone, on the learned potential PET-MAD-S (1.6): 26 s on 16 vCPUs (AMD EPYC).", "HSE06 single points in our DFT code, from r²SCAN+rVV10's states, 2 runs (90 to 108 atoms): 48 to 98 s each on one H100.", "basin hopping on the learned potentials PET-MAD-XS and PET-MAD-S (1.6), 4 runs (108 atoms): 2,923 to 5,807 s each on 16 vCPUs (AMD EPYC, Intel Xeon).", "random changes to structures, with no calculation: 8 s on 4 vCPUs (Intel Xeon).", "relaxations with a learned potential, and not DFT, 5 runs (108 atoms): 1 to 8 s each on one shared H100.", "r²SCAN+rVV10 relaxations of a coverage's candidates in our DFT code, with other functionals' single points (108 atoms): 3,030 s on 16 vCPUs (Intel Xeon).", "r²SCAN+rVV10 relaxations of the surfaces that products leave behind, in our DFT code, with other functionals' single points (105 atoms): 2,158 s on 16 vCPUs (AMD EPYC)."]}